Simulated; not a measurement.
{"formula": "C11H17FN8O3", "space_group": "P-1", "property": "orbital make-up of the electronic states", "method": {"name": "r²SCAN+rVV10, with Löwdin's projections of the states", "program": "our DFT code", "known_error": "In our tests on 61 crystals, our DFT code and VASP agreed within 0.05 eV on a centre and 1 point on a share nine times in ten, but another choice of orbitals often changes a share by 10 to 60% of itself, and typically moves a centre by 0.1 eV, or by 0.3 for an early metal's d and 0.7 for a metal's p."}, "notes": ["Our DFT code projects the states on free atoms' orbitals, made orthogonal by Löwdin's method, and our own script averages over energy, so counts and shares are approximate.", "A shell's centre is the mean energy of the middle 80% of its filled states, over all its element's atoms, and its marks are the means around their 10% and 90% points. Its count includes its share of the bonds, so a formally empty shell has one too.", "Energies are from the valence-band top, and states are counted down to −12 eV. A shell may have gaps between its marks, so its centre is a mean and needn't be a level. Weight in a distant band can pull a mark far out, and the centre too.", "The shares of the highest filled and the lowest empty state are means over any states that are degenerate with them. Those within 0.3 eV can differ, since a flatter band nearby can outweigh that state.", "The rest of the states lies in shells that aren't named, such as most elements' outer s, or in no orbital, as between the atoms.", "The remaining notes are on the crystal's structure and ground state.", "In a crystal of molecules, the gap in r²SCAN+rVV10 was typically 35 to 45% narrower than by G₀W₀ in our tests."], "caution": "Some of these results are doubtful; see the notes after them.", "structure": {"cell": {"a": 8.941, "b": 9.262, "c": 9.016, "alpha": 106.28, "beta": 95.2, "gamma": 102.24}, "sites": [["C", "2i", 0.0077, 0.2318, 0.1337], ["C", "2i", 0.1095, 0.1422, 0.1271], ["C", "2i", 0.1251, 0.1781, 0.5736], ["C", "2i", 0.1452, 0.3589, 0.9726], ["C", "2i", 0.2373, 0.1672, 0.0462], ["C", "2i", 0.2575, 0.595, 0.3476], ["C", "2i", 0.2542, 0.701, 0.264], ["C", "2i", 0.2657, 1.0002, 0.6355], ["C", "2i", 0.3567, 0.1466, 0.4564], ["C", "2i", 0.3693, 0.7252, 0.1721], ["C", "2i", 0.4758, 0.539, 0.2588], ["H", "2i", 0.0476, 0.5863, 0.9335], ["H", "2i", 0.0527, 0.1397, 0.6546], ["H", "2i", 0.0885, 0.7769, 0.8018], ["H", "2i", 0.0629, 0.6216, 0.4456], ["H", "2i", 0.1473, 0.4749, 0.4776], ["H", "2i", 0.1631, 0.7616, 0.2656], ["H", "2i", 0.1739, 0.9851, 0.7054], ["H", "2i", 0.2614, 0.8886, 0.5501], ["H", "2i", 0.3348, -0.005, 0.085], ["H", "2i", 0.3375, 0.2431, 0.4169], ["H", "2i", 0.318, 0.5071, 0.7986], ["H", "2i", 0.3466, 0.0441, 0.3562], ["H", "2i", 0.3778, 0.0412, 0.7123], ["H", "2i", 0.3998, 0.5853, 0.6599], ["H", "2i", 0.4394, 0.12, 0.9929], ["H", "2i", 0.4283, 0.3377, 0.8853], ["H", "2i", 0.4732, 0.1774, 0.5233], ["O", "2i", 0.0945, 0.2714, 0.5081], ["O", "2i", 0.1531, 0.4557, 0.8983], ["O", "2i", 0.3851, 0.8188, 0.0935], ["N", "2i", 0.0253, 0.3384, 0.0563], ["N", "2i", 0.1531, 0.5704, 0.4423], ["N", "2i", 0.244, 0.1119, 0.5557], ["N", "2i", 0.2503, 0.2741, 0.9708], ["N", "2i", 0.3443, 0.0874, 0.0427], ["N", "2i", 0.367, 0.5136, 0.3448], ["N", "2i", 0.411, 0.5354, 0.745], ["N", "2i", 0.4783, 0.6377, 0.1715], ["F", "2i", 0.0939, 0.0305, 0.198]], "relaxed_in": "r²SCAN+rVV10", "starting_structure": "a measured one from the Crystallography Open Database"}, "values": {"filled_shells": {"C 2p": {"electrons_per_atom": 2.3, "centre_eV": -6.11, "lower_mark_eV": -9.6, "upper_mark_eV": -2.3}, "H 1s": {"electrons_per_atom": 0.6, "centre_eV": -6.77, "lower_mark_eV": -9.8, "upper_mark_eV": -3.7}, "O 2p": {"electrons_per_atom": 4.7, "centre_eV": -3.48, "lower_mark_eV": -7.4, "upper_mark_eV": -1.2}, "N 2p": {"electrons_per_atom": 3.7, "centre_eV": -5.21, "lower_mark_eV": -10.1, "upper_mark_eV": -1.1}, "F 2p": {"electrons_per_atom": 5.2, "centre_eV": -6.78, "lower_mark_eV": -9.9, "upper_mark_eV": -4.1}}, "shares_within_0.3_eV_of_the_valence_band_top_percent": {"C 2p": 52, "N 2p": 32, "O 2p": 14, "the rest": 2}, "shares_within_0.3_eV_of_the_conduction_band_bottom_percent": {"C 2p": 61, "N 2p": 32, "F 2p": 1, "the rest": 6}, "shares_of_the_highest_filled_state_percent": {"C 2p": 50, "N 2p": 34, "O 2p": 14, "the rest": 1}, "shares_of_the_lowest_empty_state_percent": {"C 2p": 59, "N 2p": 34, "H 1s": 1, "the rest": 6}}, "ground_state": {"method": "r²SCAN+rVV10", "program": "our DFT code", "energy_above_hull_meV_per_atom": 149, "magnetic_order": "none"}, "notes_on_the_results": {"notes": ["What a shell has below the lowest energy that is counted, as in the 2s bands of N, O and F, is left out, so its count can be short. That limit may run through a band here, so the marks and centres of N 2p may depend on it.", "The remaining notes are on the crystal's structure and ground state.", "Its volume ends 8% smaller than in the measured structure from which it began. The calculation leaves out thermal and zero-point expansion."]}, "run_times": {"this_property": ["Our DFT code, r²SCAN+rVV10 single point with density of states (80 atoms, 3×3×3 k-mesh, 7×7×7 k-mesh for the density of states): 5.9 min on 16 vCPUs (Intel Xeon)."]}}